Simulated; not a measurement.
{"formula": "MgNiRh2N", "space_group": "P4/mmm", "property": "magnetic ground state among collinear orders", "method": {"name": "r²SCAN", "program": "dft", "known_error": "On metals with no moment on V to Ni or in an f shell in our tests, it told rightly whether a magnet has a net moment or is an antiferromagnet in 4 of 7, gave moments to 7 of 18 that have no magnetic order, and made weak magnets' moments several times too large. Its competing phases and elements may have used any of our builds. Put on one zero, their energies agreed within 0.13 meV per atom in nine of ten, but about one magnetic run in fifty ended in another state."}, "notes": ["The moments are spins alone, and a site's is that within a sphere whose radius is about 0.4 of its atom's shortest bond.", "The polarisation is averaged over about 0.1 eV."], "caution": "Some of these results are doubtful; see the notes after them.", "structure": {"cell": {"a": 4.077, "c": 3.711}, "sites": [["Mg", "1a", 0, 0, 0], ["Ni", "1c", 0.5, 0.5, 0], ["Rh", "2e", 0, 0.5, 0.5], ["N", "1d", 0.5, 0.5, 0.5]], "relaxed_in": "r²SCAN", "starting_structure": "a calculated one from the Alexandria database"}, "values": {"magnetic_order": "ferromagnetic", "kind_of_order_is_decided_in_this_method": false, "net_moment_μB_per_formula_unit": 0.3, "magnetisation_T": 0.057, "site_moments_μB": {"Rh": 0.11, "N": 0.04}, "spin_polarisation_at_fermi_level_percent": 16, "list_of_orders": [{"order": "parallel spins", "energy_meV_per_magnetic_atom": -2.2}, {"order": "no moments", "energy_meV_per_magnetic_atom": 0}]}, "ground_state": {"method": "r²SCAN", "program": "dft", "energy_above_hull_meV_per_atom": 99}, "notes_on_the_results": {"notes": ["By their coarse meshes of k-points, the list's energies can be several meV off.", "The magnetic order is undecided, since the lowest states are too close to rank with confidence. The values are for one of them. The pairs that N bridges at over 140° are Rh–N–Rh at 4.08 Å (180°). DFT often gives a metal weak moments that the real one lacks, so this one's may not be real.", "No state is clearly lower than this one, of those found from seven collinear starts. The list's distances and energies, per Rh, are from rougher runs with fewer k-points, on the structure relaxed from parallel spins. With the two compared states relaxed and with the full k-points, the best other state lies 1.6 meV per Rh higher. One rougher run, whose opposed spins are slight within the atomic spheres, ended 0.1 meV per Rh below parallel spins, and isn't counted among the other states."]}}